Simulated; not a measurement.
{"formula": "Tl2CmP2S7", "space_group": "C2/m", "property": "band gap", "method": {"name": "HSE06, without phonons or spin–orbit coupling, but for the values that name the coupling", "program": "dft", "known_error": "We have no test on such magnets, and in our tests on four magnetic dioxides of actinides HSE06 missed the measured gap by 0.3 eV on average."}, "notes": ["HSE06's band edges were sought on its k-mesh, at points where the ground state's bands lie at or near their edges, and where its own levels pointed to a narrower gap. So a place that symmetry doesn't fix is usually taken from those bands, and is only rough.", "That is with the moments along c, and is only an estimate, since a magnet's band edges may be other states in the two methods.", "Coordinates of k are in the reciprocal axes of the conventional cell.", "The remaining notes are on the crystal's structure and ground state.", "Nearly all the compounds of Cm from which the hull is built are copies of like elements' compounds, so a missing competing phase is likelier than usual.", "r²SCAN+rVV10 can choose the wrong magnetic order, or give one to a crystal that really has none."], "caution": "The crystal's structure or ground state is in some doubt; see the notes after the results.", "values": {"band_gap_eV": 3.04, "gap_type": "indirect, but nearly direct", "valence_top_at": "near k = (0.32, 0, −0.41)", "conduction_bottom_at": "near k = (0.73, 0, −0.42)", "least_direct_gap_eV": 3.06, "least_direct_gap_at": "near k = (0.48, 0, −0.41)", "band_gap_with_spin_orbit_eV": 2.99}, "structure": {"cell": {"a": 20.521, "b": 6.628, "c": 9.274, "beta": 108.58}, "sites": [["Tl", "4i", 0.0126, 0, 0.2584], ["Tl", "4i", 0.3189, 0, 0.6874], ["Cm", "4i", 0.3428, 0, 0.1618], ["P", "4i", 0.1644, 0, 0.057], ["P", "4i", 0.4507, 0, 0.5235], ["S", "4i", 0.2186, 0, 0.9048], ["S", "4i", 0.2301, 0, 0.274], ["S", "4i", 0.4781, 0, 0.7504], ["S", "8j", 0.1004, 0.25, 0.5799], ["S", "8j", 0.1017, 0.2461, 0.0195]], "relaxed_in": "r²SCAN+rVV10", "starting_structure": "a guess, made by putting other elements into another crystal's structure, with its cell estimated from like compounds, by learned potentials and a fit to DFT's volumes"}, "ground_state": {"method": "r²SCAN+rVV10", "program": "dft", "energy_above_hull_meV_per_atom": 0, "band_gap_eV": 2.34, "band_gap_with_spin_orbit_eV": 2.29, "magnetic_order": "antiferromagnetic", "kind_of_order_is_decided_in_this_method": false}, "notes_on_the_results": {"notes": ["At their nearest, the two edges' k-points lie 0.13 Å⁻¹ apart.", "The gap with spin–orbit coupling is HSE06's, less the 0.05 eV that the coupling takes from the gap in r²SCAN+rVV10 on this structure.", "The remaining notes are on the crystal's structure and ground state.", "The magnetic order is undecided, since the lowest states are too close to rank with confidence.", "The gap depends on the order: in r²SCAN+rVV10 and on the same k-points, another state, with a net moment of 7.0 μB per formula unit, has a gap that is 0.10 eV narrower."]}, "run_times": {"this_property": ["HSE06 single point with band energies (24 atoms, 15 k-points, bands at 8 k-points, spin-polarised): 9.6 min on 16 vCPUs (AMD EPYC)."]}}